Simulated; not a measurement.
{"formula": "Hf3Pd2AuAl3", "space_group": "P-62m", "property": "optical response and colour of a metal", "method": {"name": "r²SCAN", "program": "dft", "known_error": "In our tests on 21 metals, its reflectance near 633 nm missed the measured one by 4 percentage points in the median, but by 19 to 28 in copper, TiN and AuAl₂, and in an earlier test by 38 in VN."}, "notes": ["The spectrum is that of independent particles, without local fields or spin–orbit coupling. The free electrons' damping isn't calculated, but taken as 0.1 eV. The transitions between bands are smeared by 0.1 eV, and their lifetimes, which would smooth peaks and dips, are left out.", "A reflectance is a flat surface's at normal incidence, and the colour is that of its mirror reflection in daylight. They and ε are means over polarisations. The film is free-standing and has that mean ε, and the sunlight is AM1.5G. The sphere is far smaller than the wavelength, and a value for a range is a mean over photon energy. The dip is the lowest clear local minimum from 390 to 750 nm, and its place is only rough.", "The lowest plasmon is taken as the first energy at which ε₁ rises through zero with an ε₂ under 2, or under 5 if that zero is sharp. The strongest peak of energy loss can lie far higher. Over 8 eV ε₁ often grazes zero, so the plasmon can be many eV wide, and another zero could have counted. Its energy hasn't been tested against measurement."], "structure": {"cell": {"a": 6.802, "c": 3.967}, "sites": [["Hf", "3f", 0.4211, 0, 0], ["Pd", "2d", "1/3", "2/3", 0.5], ["Au", "1a", 0, 0, 0], ["Al", "3g", 0.7476, 0, 0.5]], "relaxed_in": "r²SCAN", "starting_structure": "a calculated one from the Open Quantum Materials Database"}, "values": {"unscreened_plasma_energy_of_free_electrons_eV": 2.94, "least_unscreened_plasma_energy_over_polarisations_eV": 2.03, "polarisation_of_plasmon_and_onset": "along c", "lowest_plasmon_eV": 15.96, "interband_onset_eV": null, "reflectance_percent": {"450 nm": 59, "550 nm": 53, "633 nm": 55, "650 nm": 55}, "permittivity_at_633_nm": {"ε1": 0.64, "ε2": 23}, "dip_in_reflectance": {"wavelength_nm": 520, "reflectance_percent": 50}, "interband_ε2": {"0.5 eV": 45, "0.75 eV": 30, "1 eV": 37, "1.25 eV": 35, "1.5 eV": 38, "2 eV": 23, "3 eV": 13, "5 eV": 11}, "colour_CIELAB": {"L*": 78, "a*": 5, "b*": -4, "C*": 6}, "sunlight_absorbed_by_an_opaque_piece_percent": 42, "daylight_through_a_10_nm_film_percent": 22, "width_of_hyperbolic_range_eV": 0.0, "absorption_of_a_small_sphere_in_water_um2_per_um3": {"400 to 700 nm": 14, "700 to 1350 nm": 3.9}, "mean_interband_ε2_from_800_to_2500_nm": 35}, "ground_state": {"method": "r²SCAN", "program": "dft", "energy_above_hull_meV_per_atom": 61, "magnetic_order": "none"}, "notes_on_the_results": {"notes": ["The free electrons' plasma energy is 2.94 eV (2.0 across c and 4.2 along c). The plasmon is given for light polarised along c, where the crystal conducts best. That polarisation's ε₁ first rises through zero at 0.81 eV, but with an ε₂ of 24 that is too damped to count as a plasmon. The lowest zero that is sharp, or has little loss, is the plasmon at 15.96 eV.", "Up to 8 eV, the mean ε₂ of the transitions between bands has local peaks of 39 at 1.4 eV and 11 at 5.0 eV. For light polarised along c, the ε₂ of the transitions between bands is already over 1 at 0.3 eV, the lowest energy that is looked at, so no onset is given. A clear window, in which it stays under 1 just above the plasmon, is looked for only where the plasmon lies under 5 eV.", "At 633 nm, by axis, ε is −0.15 + 26i across c and 2.2 + 17i along c. Depending on the polarisation, it reflects 58% across c and 49% along c, a contrast of 9 points.", "Between 0.5 and 5 eV, a small sphere of it in water absorbs with its most prominent peak at 4.04 eV, where its cross-section for each volume is 48 μm² per μm³ and ε is −1.1 + 7.1i for the polarisation that absorbs most. The sphere's plasmon needs ε₁ near −3.5 and a small ε₂.", "From 3.47 eV to 4.14 eV, ε₁ is negative for one polarisation and positive for another, and that is the widest of several such stretches. But to count as hyperbolic it has to be larger in size than ε₂ in both, and no such range is 0.05 eV wide. Within that stretch it comes nearest at 3.96 eV, where ε is −1.8 + 7.6i across c and 2.0 + 8.4i along c."]}, "run_times": {"this_property": ["r²SCAN single point with independent-particle optics (9 atoms, 539 k-points, 145 bands, k·p interpolation between the k-points): 2.1 min on 4 vCPUs (Intel Xeon)."]}}